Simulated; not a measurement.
{"formula": "LaZrTaIr2", "space_group": "I-4m2", "property": "Bader charges", "method": {"name": "r²SCAN, with Bader's analysis of the density", "program": "our DFT code", "known_error": "In our tests on over 100 crystals, our DFT code's and VASP's mean charges of an element differed by 0.01 e in the median, and by about 0.3 e at most, in perchlorates, where our DFT code's match a calculation with all the electrons."}, "notes": ["A Bader charge is not an oxidation state: in a salt it's usually smaller, and in an alloy it also counts how the atoms share the space.", "Our own script averages the atoms' charges, and gives any maximum of the density on a bond between two like atoms of a non-metal or metalloid to those atoms.", "Electrons between the atoms, as in an electride, count as an atom's unless the density has a maximum there.", "The values leave out spin–orbit coupling."], "structure": {"cell": {"a": 4.524, "c": 10.712}, "sites": [["La", "2a", 0, 0, 0], ["Zr", "2c", 0, 0.5, 0.25], ["Ta", "2d", 0, 0.5, 0.75], ["Ir", "4e", 0, 0, 0.3756]], "relaxed_in": "r²SCAN", "starting_structure": "a calculated one from the Alexandria database"}, "values": {"mean_charges_e": {"La": 1.48, "Zr": 1.5, "Ta": 1.07, "Ir": -2.03}, "mean_basin_volumes_Å3": {"La": 22.5, "Zr": 14.2, "Ta": 16.9, "Ir": 28.0}}, "ground_state": {"method": "r²SCAN", "program": "our DFT code", "energy_above_hull_meV_per_atom": 7, "magnetic_order": "none"}, "run_times": {"this_property": ["Our DFT code, r²SCAN single point with Bader charges (5 atoms, 864 k-points): 27 s on 4 vCPUs (AMD EPYC)."]}}